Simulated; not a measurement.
{"title": "SnH₃* + H* → SnH₂* + H₂(g), at two bonded surface atoms (Ge–SnH₃ and Ge–H) on otherwise H-covered Si(110)", "sort": "elimination from an adsorbed fragment", "process": "epitaxy on Si from the vapour, or its doping, pretreatment or contamination", "equation": "SnH₃* + H* → SnH₂* + H₂(g)", "surface": "H-covered Si(110): unreconstructed. Each dangling bond bears H, except at the reacting site. The site is two bonded surface atoms (Ge and Ge), of which the first bears SnH₃ and the second H. In the equation, * marks a group on the surface.", "series": [{"series": "elimination from an adsorbed fragment, as the reaction changes (crystal: Si; face: (110); cover of the other sites: H; site: two bonded surface atoms; site's atoms: Ge and Ge)", "what_changes": "the reaction", "here": "SnH₃* + H* → SnH₂* + H₂(g), at two bonded surface atoms (Ge–SnH₃ and Ge–H)"}, {"series": "elimination from an adsorbed fragment, as the face changes (reaction: SnH₃* + H* → SnH₂* + H₂(g); crystal: Si; cover of the other sites: H; site's atoms: Ge and Ge)", "what_changes": "the face", "here": "(110), at two bonded surface atoms (Ge–SnH₃ and Ge–H)"}, {"series": "elimination from an adsorbed fragment, as the site's atoms change (reaction: SnH₃* + H* → SnH₂* + H₂(g); crystal: Si; face: (110); cover of the other sites: H; site: two bonded surface atoms)", "what_changes": "the site's atoms", "here": "at two bonded surface atoms (Ge–SnH₃ and Ge–H)"}], "method": {"slab": "The slab has 5 atomic layers, and was built at the bulk's r²SCAN+rVV10 lattice constants. Its lowest layer is held, as is the underside's ending of H. The top's reconstruction and cover were chosen, and weren't tested against others. For this record DFT relaxed all but the 24 held atoms of the slab's 87 (SnGe₂Si₅₈H₂₆), in a periodic cell of 11.53 by 10.87 Å at 90° (1.25 nm²) that is 25 Å high. Any DFT that went into making the slab beforehand, as for its lattice constants, was done in our DFT code, another plane-wave PAW code.", "dft": "Plane-wave PAW DFT in VASP 6.6.1, with a cutoff of 500 eV, a 2×2 mesh of k-points shifted from Γ by 0.5 and 0.5 of a step, Gaussian smearing of 0.02 eV and a dipole correction. Each gas is one molecule in a box, at the same cutoff. The PAW datasets are VASP's Ge_d, H_GW, Si and Sn_d, whose projectors are applied in real space on slabs. Structures were converged on r²SCAN+rVV10's own forces, to 0.03 eV/Å unless a doubt says otherwise, by our optimiser, in which a learned potential only chooses the next point. Each energy is then a single point from a fresh start, with its total moment held at a whole number. Where a closed shell on a slab had orbitals that polarise easily, or a narrow gap, a start with opposed moments was tried too, and a triplet if that won, if the gap was narrow or, in r²SCAN+rVV10, if one atom had filled and empty levels close together. A molecule with a small gap was tried at other total moments. Other methods began from r²SCAN+rVV10's moments, and on a slab kept an open shell's total. The lowest state is given, and that search can miss a lower one. The values in HSE06-D3(BJ), rev-vdW-DF2 and RPBE are such single points on r²SCAN+rVV10's structures, and not those methods' own minima or saddles. RPBE has no dispersion term, so can put a state that dispersion binds, as it does a large adsorbed molecule, far too high. Short launches in RPBE start each run, seed its spins, and print the charges of r²SCAN+rVV10's orbitals, which they then hold still. Their energies and forces, of which VASP can warn, aren't used.", "search": "Paths were searched with the potential PET-MAD (PET-MAD-S 1.6, learned from r²SCAN without spin), with D3(BJ) added. From 6 choices of reacting atoms it relaxed 95 poses with the bonds half made, tried to climb from 4 of them to saddles, and drove the bonds from 10 other starts, and found 5 paths, repeats included. The choices were of these sorts: the group's H leaves with the other site's H; the group's H leaves with the other site's H, and its Sn atom bonds to that site. One of the lowest paths was then tried in DFT. Each saddle has a negative curvature in DFT, and was followed down on both sides. A lower path, or another reaction altogether, may exist.", "clusters": "A value “on a cluster” is the slab's in HSE06-D3(BJ), plus the named method's less HSE06-D3(BJ)'s on H16Ge2Si3Sn, which is cut from each structure around the reacting atoms, with H on its 10 cut bonds. A gas is its own cluster. Those runs are PySCF's, all-electron and scalar-relativistic (X2C), with density fitting and no counterpoise correction. The functionals are in x2c-TZVPPall with added diffuse functions, and the VV10 and rVV10 terms are evaluated on densities that were converged without them. CCSD(T) is on restricted Hartree–Fock orbitals in x2c-TZVPPall, with a frozen core, and without the empty natural orbitals that MP2 and HSE06 hardly fill. MP2 adds those orbitals and the step to x2c-QZVPPall with diffuse functions, without extrapolating. Whatever the cluster leaves out, such as most of a molecule's binding by dispersion, stays the hybrid's. As a test of the cut, the change from r²SCAN+rVV10 to HSE06-D3(BJ) in the barrier differs by 0.04 eV between cluster and slab, or 3% of that value. In six other cases, ωB97M-V's values on a cluster lay a mean 0.07 eV (6%) from its values on the whole slab in our DFT code, mostly binding more, and 0.19 eV (25%) for one adsorption.", "zero_point_terms": "They are harmonic, from the vibrations of 10 atoms at and around the reacting bonds, with all the others held. Each is for r²SCAN+rVV10's own states, and needn't suit a method whose value is between others. DFT's are from central differences of 0.03 Å, which soften the turning of an X–H, so that a free H₂'s or HF's reads up to about 200i cm⁻¹. "}, "known_errors": ["This sort of step hasn't been checked against measurements. Where 17 of our saddles' energies from the gas were set against experiments, mostly for small molecules on silicon and metals, r²SCAN+rVV10 was off by 0.38 eV on average (70% of their mean size), and too low in 16. On the same structures the error was 0.30 eV (55%) in rev-vdW-DF2, 0.28 eV (51%) in RPBE. These checks, and any counts of repeated searches, are from calculations in our DFT code, another code. On our DFT code's structures for 81 cases, VASP's barriers and energies differed from that code's by a mean 0.016 eV in r²SCAN+rVV10 (1.4% of their mean size), by 0.009 eV or less in HSE06-D3(BJ) and RPBE (under 1%), and by 0.031 eV in rev-vdW-DF2 (3%). In the 38 quickest of 64 cases that were repeated whole, r²SCAN+rVV10's values differed by a median 0.013 eV (1%). But three of those searches ended with another path or site, and had values up to fourfold, or 1.5 eV, apart.", "In 94 random steps of this kind, a second search with two to four times the tries found a path more than 0.1 eV lower, or one with no barrier, in 6, where barriers averaged 1.0 eV. Six slower ones hadn't ended, and neither search can find a mechanism that wasn't among its routes.", "In our DFT code, a finer k-mesh moved barriers and reaction energies by under 0.01 eV on average (under 1%), and by 0.17 eV at most.", "Energies are electronic ones, extrapolated to no smearing, with no zero-point, thermal or entropy terms and no spin–orbit coupling. They hold for this slab and coverage, and the slab's size wasn't varied for this case."], "doubts": ["Some of these results are doubtful; see the notes after them."], "reacting_bonds": {"site_and_mechanism": "the group's H leaves with the other site's H", "bonds_to_form": ["H86–H83"], "bonds_to_break": ["Sn84–H86", "Ge2–H83"]}, "outcome": "One saddle was found on the path.", "values": [{"quantity": "barrier", "definition": "The energy of the saddle less that of the surface before the step.", "eV": {"r²SCAN+rVV10": 1.53, "CCSD(T) on a cluster": 1.83, "HSE06-D3(BJ)": 1.56, "rev-vdW-DF2": 1.27, "RPBE": 1.35, "ωB97M-V on a cluster": 1.87}, "agreement": "The slab's 3 methods with dispersion span 0.29 eV, or 19% of r²SCAN+rVV10's value.", "zero_point_term_to_add_eV": {"r²SCAN+rVV10": -0.06}}, {"quantity": "reverse barrier", "definition": "The energy of the saddle less that of the path's end.", "eV": {"r²SCAN+rVV10": 0.19, "CCSD(T) on a cluster": 0.33, "HSE06-D3(BJ)": 0.19, "rev-vdW-DF2": 0.23, "RPBE": 0.27, "ωB97M-V on a cluster": 0.4}, "agreement": "The slab's 3 methods with dispersion span 0.04 eV, or 21% of r²SCAN+rVV10's value.", "zero_point_term_to_add_eV": {"r²SCAN+rVV10": 0.01}}, {"quantity": "reaction energy", "definition": "The energy of the products apart less that of the surface before the step. It's negative where the step releases energy. The surface after was relaxed from this path's end, and may not be in its lowest form.", "eV": {"r²SCAN+rVV10": 1.44, "CCSD(T) on a cluster": 1.6, "HSE06-D3(BJ)": 1.48, "rev-vdW-DF2": 1.12, "RPBE": 1.07, "ωB97M-V on a cluster": 1.58}, "agreement": "The slab's 3 methods with dispersion agree on the sign, and span 0.36 eV, or 25% of r²SCAN+rVV10's value. RPBE, without dispersion, has the same sign as r²SCAN+rVV10.", "zero_point_term_to_add_eV": {"r²SCAN+rVV10": -0.13}}, {"quantity": "reaction energy to the lowest product found", "definition": "The same equation's energy, to the lowest product of a separate search over sites and conformers, which a learned potential proposed and DFT relaxed. No path to that product was calculated. This case's series take this value. Its route or site, before it relaxed: the group's H leaves with the other site's H, and its Sn atom bonds to that site. In it Ge2 is bonded to Si14, Si4, Ge5 and Sn84; Sn84 is bonded to H86, H85, Ge2 and Ge5.", "eV": {"r²SCAN+rVV10": 1.18, "HSE06-D3(BJ)": 1.28, "rev-vdW-DF2": 1.06, "RPBE": 0.92}, "agreement": "The slab's 3 methods with dispersion agree on the sign, and span 0.22 eV, or 19% of r²SCAN+rVV10's value. RPBE, without dispersion, has the same sign as r²SCAN+rVV10."}, {"quantity": "reaction energy before anything leaves", "definition": "The energy of the path's end less that of the surface before the step.", "eV": {"r²SCAN+rVV10": 1.34, "CCSD(T) on a cluster": 1.5, "HSE06-D3(BJ)": 1.36, "rev-vdW-DF2": 1.04, "RPBE": 1.09, "ωB97M-V on a cluster": 1.46}, "agreement": "The slab's 3 methods with dispersion agree on the sign, and span 0.32 eV, or 24% of r²SCAN+rVV10's value. RPBE, without dispersion, has the same sign as r²SCAN+rVV10.", "zero_point_term_to_add_eV": {"r²SCAN+rVV10": -0.07}}, {"quantity": "desorption energy of what leaves", "definition": "The energy of the products apart less that of the path's end. It includes the surface's relaxation afterwards, and no barrier to it was searched for.", "eV": {"r²SCAN+rVV10": 0.1, "CCSD(T) on a cluster": 0.09, "HSE06-D3(BJ)": 0.12, "rev-vdW-DF2": 0.08, "RPBE": -0.02, "ωB97M-V on a cluster": 0.11}, "agreement": "The slab's 3 methods with dispersion agree on the sign, and span 0.04 eV.", "zero_point_term_to_add_eV": {"r²SCAN+rVV10": -0.06}}], "rate_constants": {"about": "log₁₀ of rates in s⁻¹ over one saddle at one site, by harmonic transition-state theory. Each takes its method's energies, and r²SCAN+rVV10's quantum vibrations of the atoms that the zero-point terms cover, with those under 50 cm⁻¹ raised to that. The spread is that of the methods with dispersion. It isn't the whole error, since tunnelling, other paths, anharmonic motion and the other atoms' entropy are left out. None is given where a barrier is too low for the theory, or from a molecule that the method binds by under 3kT. They haven't been checked against measurements, and aren't rates of growth or etching.", "tables": [{"of": "From the surface before the step over the saddle.", "rates": [{"celsius": 400, "log10_per_second": {"r²SCAN+rVV10": 1.7, "CCSD(T) on a cluster": -0.5, "HSE06-D3(BJ)": 1.5, "rev-vdW-DF2": 3.7, "RPBE": 3.1, "ωB97M-V on a cluster": -0.8}, "spread_in_decades": 4.5}, {"celsius": 600, "log10_per_second": {"r²SCAN+rVV10": 4.3, "CCSD(T) on a cluster": 2.6, "HSE06-D3(BJ)": 4.2, "rev-vdW-DF2": 5.8, "RPBE": 5.4, "ωB97M-V on a cluster": 2.4}, "spread_in_decades": 3.4}, {"celsius": 800, "log10_per_second": {"r²SCAN+rVV10": 6.0, "CCSD(T) on a cluster": 4.6, "HSE06-D3(BJ)": 5.9, "rev-vdW-DF2": 7.2, "RPBE": 6.8, "ωB97M-V on a cluster": 4.4}, "spread_in_decades": 2.8}, {"celsius": 1000, "log10_per_second": {"r²SCAN+rVV10": 7.1, "CCSD(T) on a cluster": 6.0, "HSE06-D3(BJ)": 7.0, "rev-vdW-DF2": 8.1, "RPBE": 7.8, "ωB97M-V on a cluster": 5.8}, "spread_in_decades": 2.3}]}]}, "notes": ["HSE06-D3(BJ)'s exact exchange is on VASP's coarser grid (PRECFOCK = Fast). "], "states": {"about": "All of these are r²SCAN+rVV10's, unless a key names another method. An atom's number is its place in the cell, and a bonded neighbour is any atom within about 1.3 times the sum of the covalent radii, which at a saddle can be a mere contact. Energies count from the surface before the step, with any arriving gas far away. An imaginary wavenumber is from DFT's curvature along a direction that the optimiser's model gave, so its size is roughly a lower limit. Stiff vibrations are the harmonic ones above 1300 cm⁻¹, of the atoms around the reacting bonds alone. A slab's gap and edges are those of the whole thin slab at its k-points, surface states and underside included, so they aren't the material's own. Those points omit Γ, so they can overstate even the slab's gap, and serve only to compare states. Where a molecule has no bound empty level, its LUMO is a state of its box. The dipole is the whole cell's, and is positive where its positive end is on top. Bader's charges are left out where their basins were doubtful, and on a slab with covalent bonds between like atoms, where their signs can mislead. Hirshfeld's are on another scale, and are usually several times smaller. ", "in_order": [{"state": "the surface before the step", "is": "a minimum", "energy_eV": 0.0, "lengths_Å": {"H86–H83": 3.4, "Sn84–H86": 1.72, "Ge2–H83": 1.54}, "stiff_vibrations_per_cm": [1890, 1899, 1926, 2052, 2146], "bonded_neighbours_Å": {"Ge2": "H83 1.54, Si4 2.37, Si14 2.38, Ge5 2.42", "H83": "Ge2 1.54", "Sn84": "H85 1.71, H87 1.72, H86 1.72, Ge5 2.62", "H86": "Sn84 1.72"}, "hirshfeld_charges_e": {"Ge2": 0.04, "H83": -0.06, "Sn84": 0.3, "H86": -0.09}, "gap_eV": {"r²SCAN+rVV10": 2.05, "HSE06-D3(BJ)": 2.48}, "band_edges_from_the_vacuum_eV": {"r²SCAN+rVV10": {"highest_filled": -5.34, "lowest_empty": -3.29}, "HSE06-D3(BJ)": {"highest_filled": -5.57, "lowest_empty": -3.09}}, "dipole_e_Å": -0.03}, {"state": "the path's start", "is": "a minimum", "energy_eV": 0.0, "lengths_Å": {"H86–H83": 3.44, "Sn84–H86": 1.71, "Ge2–H83": 1.54}}, {"state": "the saddle", "is": "a saddle", "energy_eV": 1.53, "lengths_Å": {"H86–H83": 0.82, "Sn84–H86": 2.26, "Ge2–H83": 2.19}, "angles_deg": {"Sn84–H86–H83": 122, "Ge2–H83–H86": 148}, "stiff_vibrations_per_cm": [1859, 1885, 2116, 3015], "bonded_neighbours_Å": {"Ge2": "Si4 2.41, Si14 2.44, Ge5 2.46", "H83": "H86 0.82", "Sn84": "H85 1.72, H87 1.72, Ge5 2.60", "H86": "H83 0.82"}, "hirshfeld_charges_e": {"Ge2": -0.03, "H83": -0.01, "Sn84": 0.38, "H86": -0.04}, "gap_eV": {"r²SCAN+rVV10": 1.51, "HSE06-D3(BJ)": 1.85}, "dipole_e_Å": 0.17}, {"state": "the path's end", "is": "a minimum", "energy_eV": 1.34, "lengths_Å": {"H86–H83": 0.75, "Sn84–H86": 2.92, "Ge2–H83": 3.12}, "stiff_vibrations_per_cm": [1861, 1881, 2109, 4244], "bonded_neighbours_Å": {"Ge2": "Si4 2.43, Si14 2.47, Ge5 2.51", "H83": "H86 0.75", "Sn84": "H85 1.72, H87 1.72, H79 2.06, Ge5 2.64", "H86": "H83 0.75"}, "hirshfeld_charges_e": {"Ge2": -0.07, "H83": 0.0, "Sn84": 0.39, "H86": 0.01}, "gap_eV": {"r²SCAN+rVV10": 1.27, "HSE06-D3(BJ)": 1.67}, "dipole_e_Å": 0.2, "other_bonds_since_the_reactants": "H79–Sn84 formed"}, {"state": "the surface after the step", "is": "a minimum", "stiff_vibrations_per_cm": [1860, 1878, 2112], "bonded_neighbours_Å": {"Ge2": "Si4 2.43, Si14 2.48, Ge5 2.52", "Sn84": "H85 1.72, H87 1.72, H79 2.02, Ge5 2.64"}, "hirshfeld_charges_e": {"Ge2": -0.07, "Sn84": 0.39}, "gap_eV": {"r²SCAN+rVV10": 1.15, "HSE06-D3(BJ)": 1.55}, "band_edges_from_the_vacuum_eV": {"r²SCAN+rVV10": {"highest_filled": -4.86, "lowest_empty": -3.71}, "HSE06-D3(BJ)": {"highest_filled": -5.04, "lowest_empty": -3.49}}, "dipole_e_Å": 0.15, "other_bonds_since_the_reactants": "H79–Sn84 formed"}, {"state": "the leaving gas", "is": "a molecule of H₂", "lengths_Å": {"H86–H83": 0.74}, "stiff_vibrations_per_cm": [4385], "bonded_neighbours_Å": {"H83": "H86 0.74", "H86": "H83 0.74"}, "hirshfeld_charges_e": {"H83": 0.0, "H86": 0.0}, "homo_lumo_gap_eV": {"r²SCAN+rVV10": 10.86, "HSE06-D3(BJ)": 11.46}}]}, "structures": {"about": "Positions in Å of the reacting groups and the atoms that hold them, with the vacuum along +z. The slab is periodic in its plane, so two bonded atoms may be printed a cell apart. The minima and saddles are r²SCAN+rVV10's.", "the path's start": "Ge2 3.82 1.35 14.89; Si4 1.89 2.73 14.88; Ge5 5.80 2.75 14.94; Si14 3.84 -0.03 12.95; H79 7.79 5.93 16.06; H83 3.82 0.45 16.15; Sn84 5.81 3.78 17.36; H85 5.82 5.48 17.50; H86 4.42 3.18 18.16; H87 7.20 3.16 18.14", "the saddle": "Ge2 3.83 1.20 15.20; Si4 1.98 2.70 14.89; Ge5 5.76 2.66 14.75; Si14 3.84 0.03 13.05; H79 7.59 5.84 16.05; H83 4.48 1.71 17.24; Sn84 6.13 3.94 16.99; H85 5.24 5.17 17.80; H86 4.84 2.24 17.74; H87 7.48 3.56 17.98", "the path's end": "Ge2 3.81 1.12 15.34; Si4 2.00 2.68 14.89; Ge5 5.73 2.66 14.83; Si14 3.85 0.10 13.09; H79 7.59 5.81 15.99; H83 4.83 2.25 18.07; Sn84 6.43 4.30 16.77; H85 5.49 5.44 17.65; H86 5.03 2.61 18.70; H87 7.72 3.86 17.83"}, "notes_on_the_results": {"doubts": ["On this path the group's Sn atom doesn't bond to the site that has lost its H. So the path's reaction energy, and any reverse barrier, are those of a form that lies well above the lowest product."]}, "run_times": ["relaxations with the learned potential PET-MAD and D3(BJ) (87 atoms): 30 s on 8 vCPUs (Intel Xeon).", "search for the step's paths with the learned potential PET-MAD and D3(BJ) (87 atoms): 1,776 s on 16 vCPUs (AMD EPYC).", "search for the lowest product with the learned potential PET-MAD and D3(BJ) (87 atoms): 177 s on 16 vCPUs (AMD EPYC).", "single points of a molecule or a capped cluster in HSE06-D3(BJ), ωB97M-V, r²SCAN+rVV10, in a triple-zeta basis, in PySCF, 5 runs (2 to 22 atoms): 4 to 240 s each on 8 vCPUs (Intel Xeon).", "CCSD(T) of a molecule or a capped cluster in a triple-zeta basis, with MP2 in a quadruple-zeta one, in PySCF, 4 runs (20 to 22 atoms): 1,078 to 1,350 s each on 16 vCPUs (AMD EPYC, Intel Xeon).", "CCSD(T) of a molecule or a capped cluster in a triple-zeta basis, with MP2 in a quadruple-zeta one, in PySCF (2 atoms): 4 s on 8 vCPUs (Intel Xeon)."]}